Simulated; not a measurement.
{"formula": "TiV2O6", "space_group": "Cm", "property": "orbital make-up of the electronic states", "method": {"name": "r²SCAN+U (U = 1.4 eV on Ti and 1 eV on V), with Löwdin's projections of the states", "program": "our DFT code", "known_error": "In our tests on eleven compounds of Cr to Ni, VASP's U, which acts on other orbitals than our DFT code's, gave the d states 1 to 9 points more of the valence edge, in one made the lowest empty state another band's, and moved the d states' centre up by up to 0.4 eV and the anion's p down by up to 0.6 in the five where those were compared, while another choice of orbitals often changes a share by 10 to 60% of itself."}, "notes": ["Our DFT code projects the states on free atoms' orbitals, made orthogonal by Löwdin's method, and our own script averages over energy, so counts and shares are approximate.", "A shell's centre is the mean energy of the middle 80% of its filled states, over all its element's atoms, and its marks are the means around their 10% and 90% points. Its count includes its share of the bonds, so a formally empty shell has one too.", "What a shell has below the lowest energy that is counted, as in the 2s bands of N, O and F, is left out, so its count can be short.", "Energies are from the valence-band top, and states are counted down to −12 eV. A shell may have gaps between its marks, so its centre is a mean and needn't be a level. Weight in a distant band can pull a mark far out, and the centre too.", "The U lowers the filled states of the shell that it acts on and raises the empty ones, so these figures depend on its size.", "The shares of the highest filled and the lowest empty state are means over any states that are degenerate with them. Those within 0.3 eV can differ, since a flatter band nearby can outweigh that state.", "The rest of the states lies in shells that aren't named, such as most elements' outer s, or in no orbital, as between the atoms. Most metals' empty p shells aren't projected on, so their neighbours' counts and shares take in part of that weight.", "The remaining notes are on the crystal's structure and ground state.", "r²SCAN+U can choose the wrong magnetic order, or give one to a crystal that really has none.", "A U can give moments to a compound with one d electron that really has none, as it does the metal SrVO₃, and VO₂, whose ions really pair."], "caution": "The crystal's structure or ground state is in some doubt; see the notes after the results.", "values": {"filled_shells": {"Ti 3d": {"electrons_per_atom": 1.9, "centre_eV": -4.72, "lower_mark_eV": -6.1, "upper_mark_eV": -2.5}, "V 3d": {"electrons_per_atom": 2.9, "centre_eV": -3.72, "lower_mark_eV": -6.2, "upper_mark_eV": -0.2}, "O 2p": {"electrons_per_atom": 4.9, "centre_eV": -4.04, "lower_mark_eV": -6.1, "upper_mark_eV": -2.1}}, "shares_within_0.3_eV_of_the_valence_band_top_percent": {"V 3d": 72, "O 2p": 23, "Ti 3d": 3, "the rest": 2}, "shares_within_0.3_eV_of_the_conduction_band_bottom_percent": {"V 3d": 70, "Ti 3d": 15, "O 2p": 12, "the rest": 2}, "shares_of_the_highest_filled_state_percent": {"V 3d": 70, "O 2p": 26, "Ti 3d": 3, "the rest": 1}, "shares_of_the_lowest_empty_state_percent": {"V 3d": 71, "Ti 3d": 15, "O 2p": 11, "the rest": 2}}, "structure": {"cell": {"a": 9.202, "b": 3.829, "c": 5.902, "beta": 108.9}, "sites": [["Ti", "2a", 0, 0, 0], ["V", "2a", 0.077, 0, 0.5767], ["V", "2a", 0.726, 0, 0.3418], ["O", "2a", 0.176, 0, 0.8713], ["O", "2a", 0.1883, 0, 0.3442], ["O", "2a", 0.5487, 0, 0.0601], ["O", "2a", 0.59, 0, 0.5251], ["O", "2a", 0.8877, 0, 0.2372], ["O", "2a", 0.8936, 0, 0.6829]], "relaxed_in": "r²SCAN+U (U = 1.4 eV on Ti and 1 eV on V)", "starting_structure": "a calculated one from the Alexandria database"}, "ground_state": {"method": "r²SCAN+U", "program": "our DFT code", "energy_above_hull_meV_per_atom": 87, "magnetic_order": "antiferromagnetic", "kind_of_order_is_decided_in_this_method": false}, "notes_on_the_results": {"notes": ["The remaining notes are on the crystal's structure and ground state.", "The electrons with a U may settle in several states, and this is the lowest that a search found in this cell."]}, "run_times": {"this_property": ["Our DFT code, r²SCAN+U single point with density of states (18 atoms, 120 k-points, 1,080-point k-mesh for the density of states, spin-polarised): 2.0 min on 16 vCPUs (AMD EPYC)."]}}